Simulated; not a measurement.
{"material": "I4₁md NbP(001) on Im-3m Nb(100)", "family": "joints between two conductors", "design": {"substrate": "Nb", "film": "NbP", "fit": 1}, "method": "One abrupt interface between two stoichiometric slabs in vacuum, at 0 K, with the film strained to the substrate. Indices are on the axes of each space group's standard setting. Each crystal was relaxed beforehand in r²SCAN+rVV10 in VASP. The learned potential PET-MAD ranked its faces and endings, and with D3 chose the arrangement, and but for magnetic metals and some other magnets set the film's thinning and inner displacements and each slab's far face, which DFT holds as they are. On earlier builds of our DFT code (PAW, 480 eV, dipole correction), r²SCAN+rVV10 first relaxed up to 6 Å on each side of the interface, and the same atoms of each slab alone, for up to three pairs of endings. The reported pair is the one that then had the highest work of separation less the cost of its two cuts, which is the potential's less what the bare slabs gain in DFT. The (001) of NbP is cut with its metal outermost. Wherever its bare slab's outer plane isn't yet wholly of P, the method starts that slab again with its outer bilayer slid and turned over, so that each Nb lies over an atom of P in the next bilayer, and each P over one of Nb. The film is then joined to the substrate again. PET-MAD, with D3, tries 48 placings of the two relaxed slabs as rigid bodies, and r²SCAN+rVV10 relaxes the best. That cell ends 0.69 J/m² above the first, so the first is reported. In the reported joined cell, NbP's outer plane is still wholly of Nb. The other bare slab is the search's own, and may not be its lowest.", "check_against_measurements": {"summary": "The works were compared with published values for 30 pairs. The 6 pairs of solid elements, whose values rest on estimated surface energies, were 0.27 J/m² off (root mean square), but the 24 of a metal on a carbide, nitride or boride, mostly measured as liquid drops and then raised by 28% (the median by which the solid metals' calculated surface energies exceed their liquids' measured surface tensions), were 1.3 J/m² too high on average, and their differences hardly beat predicting none (1.15 against 1.26 J/m²). The work functions of 41 faces, nearly all of elements, were 0.31 eV off, and 0.11 eV too low on average. Works between other compounds, and the distance, are unchecked. About a fifth of the library was added after this comparison: most of its magnets, ordered alloys and semimetals, every crystal of over 24 atoms, and those with Pr, Nd or a noble gas.", "properties": {"work of separation": {"bar": "missed, with an error in a change of 1.18 J/m², against a bar of 0.45 and 1.44 for predicting no change", "least_change_taken_as_resolved": "1.45 J/m²"}, "contact potential": {"bar": "missed, with an error in a change of 0.41 eV, against a bar of 0.30 and 0.82 for predicting no change", "least_change_taken_as_resolved": "0.45 eV"}}}, "warnings": ["Nothing tests how far the two crystals would react in time, or whether this interface could be grown. Other faces, endings or oxygen contents can give very different values."], "caution": "Some of these results are doubtful; see the notes after them.", "substrate": {"formula": "Nb", "space_group": "Im-3m", "lattice_lengths_A": [3.294, 3.294, 3.294], "face": "(100)", "cells_in_the_ending": 1, "outer_planes_before_relaxing": "Nb, Nb at 1.6 Å", "bare_work_function_eV": 3.61}, "film": {"formula": "NbP", "space_group": "I4_1md", "lattice_lengths_A": [3.334, 3.334, 11.399], "face": "(001)", "cells_in_the_ending": 1, "outer_planes_before_relaxing": "Nb, P at 0.9 Å, Nb at 2.8 Å", "on_the_relaxed_bare_face": "each element's outermost atom lies at a depth of 0.0 Å for P and 0.9 Å for Nb", "note": "The lattice lengths are the unstrained crystal's, and the bare levels the strained film's.", "bare_work_function_eV": 4.59}, "fit": "1 cell of NbP(001) on 1 of Nb(100), with [100] along [001], in 10.9 Å² and 17 atoms; the film is strained by −1.2% and −1.2% in the plane and +1.2% along its normal", "values": {"work_of_separation_J_per_m2": 4.8, "shortest_distance_across_A": 2.7, "contact_potential_eV": 0.97}, "standard_errors": {}, "definitions": {"work_of_separation_J_per_m2": "The energy to part the interface into two relaxed slabs, with the film still strained.", "shortest_distance_across_A": "The shortest distance between an atom of the substrate and one of the film.", "contact_potential_eV": "The film's work function less the substrate's, on the bare faces that join."}, "search": ["the learned potential PET-MAD, with D3's dispersion, relaxed 32 placings, and has a work of separation of 6.33 J/m² for this one, against its own bare slabs", "NbP ends, before relaxing and in one cell of its face, in Nb, P at 0.9 Å, Nb at 2.8 Å"], "other_endings": [], "bonding": "shortest distance across 2.70 Å (P–Nb, the film's atom first); contacts within 1.17 times their covalent radii and 0.7 Å of both atoms' shortest: P–Nb 9.2 per nm² at 2.70 Å, Nb–Nb 46.1 per nm² at 2.92–3.36 Å", "structure": {"cell_A": [[3.294, 0.0, 0.0], [0.0, 3.294, 0.0], [0.0, 0.0, 38.4]], "symbols": "Nb Nb Nb Nb Nb Nb Nb P Nb P Nb P Nb P Nb P Nb", "substrate_atoms": 7, "positions_from_the_learned_potential_A": [[3.29, 3.29, 7.29], [1.65, 1.64, 8.76], [0.0, 0.0, 10.42], [1.65, 1.65, 12.08], [0.01, 0.01, 13.69], [1.68, 1.66, 15.38], [0.04, 0.01, 16.95], [0.05, 0.01, 31.11], [1.7, 1.66, 30.19], [0.05, 1.66, 28.25], [1.7, 0.02, 27.26], [1.69, 1.66, 25.37], [0.04, 0.02, 24.4], [1.69, 0.01, 22.49], [0.04, 1.66, 21.54], [0.04, 0.01, 19.63], [1.69, 1.66, 18.73]], "relaxed_positions_A": [[3.29, 3.29, 7.29], [1.65, 1.64, 8.76], [0.0, 0.0, 10.42], [1.65, 1.65, 12.08], [0.01, 0.0, 13.7], [1.67, 1.66, 15.37], [0.03, 0.01, 16.98], [0.04, 0.01, 31.18], [1.69, 1.66, 30.26], [0.04, 1.66, 28.32], [1.69, 0.01, 27.34], [1.68, 1.66, 25.44], [0.04, 0.01, 24.47], [1.68, 0.01, 22.55], [0.04, 1.66, 21.58], [0.03, 0.01, 19.67], [1.68, 1.66, 18.73]], "largest_force_eV_per_A": 0.048}, "notes_on_the_results": {"warnings": ["Alone, the slab of NbP has rearranged, moving an atom of Nb by 2.0 Å. Its bare levels are that slab's, and the work is measured against it.", "The new slab is one more start, and not a search of the face's reconstructions, and the second joined cell is one more placing. A lower joined cell would have a higher work, and could have another line-up and dipole. The comparison with measurements had each search's own bare slabs and joined cell, so it doesn't test a work that is found this way."]}, "run_times": ["structure search with the learned potential PET-MAD and D3 (17 atoms): 50 s on 16 vCPUs (AMD EPYC).", "r²SCAN+rVV10 relaxation of a slab in our DFT code, 3 runs (7 to 17 atoms): 20 to 45 s each on 16 vCPUs (AMD EPYC).", "r²SCAN+rVV10 single point of a slab in our DFT code, 3 runs (7 to 17 atoms): 8 to 15 s each on 16 vCPUs (AMD EPYC).", "r²SCAN+rVV10 single point of a slab in our DFT code, 5 runs (7 to 17 atoms): 8 to 54 s each on 8 vCPUs (AMD EPYC, Intel Xeon).", "r²SCAN+rVV10 relaxation of a slab in our DFT code, 2 runs (10 to 17 atoms): 19 to 43 s each on 8 vCPUs (AMD EPYC).", "search of a film's placings with the learned potential PET-MAD and D3 (17 atoms): 21 s on 16 vCPUs (Intel Xeon)."]}